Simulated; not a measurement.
{"formula": "SnS1.872O0.128", "space_group": "P-3m1", "property": "random alloy", "of": {"alloy": "Sn(S1-xOx)2", "x": 0.064}, "method": {"name": "r²SCAN+rVV10 on a special quasirandom cell of 117 atoms, at 0 K and without the entropy of mixing; the gap is HSE06's without spin–orbit coupling, self-consistent on one k-point, plus what a dense mesh adds in the end members, and with degenerate band edges averaged", "program": "The DFT code, and icet 4.0 for the arrangement", "known_error": "In our tests on 150 semiconductors to which it gave 1 to 4 eV, HSE06 missed the measured gap by 0.3 eV on average, and was up to about 1 eV too narrow in ionic ones."}, "notes": ["In our tests two codes' mixing energies differed by up to 1.3 meV per atom, which here would be 0.03 eV in the interaction parameter.", "The cell holds only 5 O atoms, so it is a rough stand-in for a random alloy, above all for the bowing.", "The distances are means over each shared site's 3 nearest atoms.", "Coordinates of k are in the reciprocal axes of the conventional cell."], "values": {"band_gap_eV": 2.44, "band_gap_with_spin_orbit_eV": 2.44, "gap_type": "indirect", "valence_top_at": "near k = (0.09, 0.09, 0)", "conduction_bottom_at": "near k = (0, 0.47, 0.31)", "least_direct_gap_at_the_points_calculated_eV": 3.16, "gaps_to_the_conduction_edge_at_other_points_eV": {"Γ": 3.05}, "bowing_at_this_x_eV": 3.38, "end_members_gaps_in_this_structure_eV": {"SnS2": 2.32, "SnO2": 3.63}, "mixing_energy_meV_per_atom": 16.1, "interaction_parameter_eV_per_shared_site": 0.404, "formation_energy_eV_per_atom": -0.582, "density_g_per_cm3": 4.4, "volume_Å3_per_atom": 22.74, "volume_above_vegards_law_percent": 1.8, "mean_nearest_neighbour_distances_Å": {"Sn–S": 2.57, "Sn–O": 2.16}}, "structure": {"cell": {"a": 3.625, "c": 5.996}, "sites": [["Sn", "1a", 0, 0, 0], [{"S": 0.936, "O": 0.064}, "2d", "1/3", "2/3", 0.2388]], "relaxed_in": "r²SCAN+rVV10", "starting_structure": "one between the relaxed SnS2 and SnO2, both begun in the structure of SnS2, which is a measured one from the Crystallography Open Database"}, "ground_state": {"method": "r²SCAN+rVV10", "program": "dft", "energy_above_hull_meV_per_atom": 31}, "notes_on_the_results": {"notes": ["The bowing is of the gap from near k = (0.09, 0.09, 0) to near k = (0, 0.47, 0.31), which is 2.32 eV in SnS2 and 7.43 in SnO2.", "Among measured and predicted phases the hull is of SnS2 (P-3m1) and SnO2 (P4_2/mnm), and lies 15 meV per atom below the end members in this structure, from which the mixing energy is taken.", "The structure is the supercell's average, in SnS2's symmetry, and the atoms lie up to 0.72 Å from its sites. A learned potential took the relaxation's first steps, and DFT finished it.", "The formation energy is relative to grey Sn, O₂ molecules and orthorhombic S₈."]}, "run_times": {"this_property": ["The learned potential PET-MAD, first guess at the structure, which DFT may not use, 2 runs (3 atoms): 9 to 12 s each on 4 vCPUs (Intel Xeon).", "r²SCAN+rVV10 single point, 2 runs (3 atoms): 8 s (108 k-points) and 10 s (144 k-points, spin-polarised) on 4 vCPUs (AMD EPYC 7R43).", "r²SCAN+rVV10 relaxation, 2 runs (3 atoms): 5 s (144 k-points, 7 steps) and 12 s (700 k-points, 4 steps) on 4 vCPUs (Intel Xeon).", "r²SCAN+rVV10 single point with band energies, 3 runs (3 atoms, 196 k-points): from 3 s (bands at 15 k-points) to 5 s (bands at 127 k-points) on 4 vCPUs (Intel Xeon 6975P-C), summing to 12 s.", "r²SCAN+rVV10+SOC single point with band energies (3 atoms, 108 k-points, bands at 12 k-points): 4 s on 4 vCPUs (Intel Xeon 6975P-C).", "r²SCAN+rVV10 single point, 4 runs (3 atoms): from 6 s (240 k-points, spin-polarised) to 9 s (312 k-points) on 4 vCPUs (Intel Xeon), summing to 27 s.", "r²SCAN+rVV10 relaxation, 5 runs (3 atoms): from 5 s (240 k-points, 2 steps) to 8 s (240 k-points, 7 steps) on 4 vCPUs (Intel Xeon), summing to 32 s.", "r²SCAN+rVV10 relaxation (117 atoms, 2×2×2 k-mesh, 6 steps): 4.2 min on 16 vCPUs (Intel Xeon).", "r²SCAN+rVV10 single point with band energies, 4 runs (3 atoms): from 4 s (39 k-points, bands at 4 k-points) to 6 s (240 k-points, bands at 193 k-points) on 4 vCPUs (Intel Xeon), summing to 20 s.", "r²SCAN+rVV10 single point with band energies (117 atoms, 1 k-point, bands at 7 k-points): 93 s on 16 vCPUs (Intel Xeon).", "The learned potential PET-MAD, relaxations of the shaken end members, with the choice of their supercell (117 atoms): 42 s on 4 vCPUs (Intel Xeon).", "HSE06 single point with band energies, 4 runs (3 atoms, bands at 4 k-points): from 5 s (240 k-points) to 10 s (39 k-points) on 16 vCPUs (Intel Xeon), summing to 29 s.", "icet and the learned potential PET-MAD, search for a special quasirandom structure, and its relaxation to start DFT from (117 atoms): 60 s on 4 vCPUs (Intel Xeon).", "r²SCAN+rVV10+SOC single point with band energies, 2 runs (3 atoms, 39 k-points, bands at 4 k-points): 6 to 8 s each on 4 vCPUs (Intel Xeon).", "HSE06 single point with unfolded bands (117 atoms, 1 k-point, bands at 3 k-points): 39 min on 32 vCPUs (Intel Xeon).", "Together these used 23 vCPU-hours.", "Of these, the runs added for a random alloy's supercell (methods run: a learned potential, r²SCAN+rVV10, HSE06, r²SCAN+rVV10+SOC) used 23 vCPU-hours.", "A calculation may also rest on runs that weren't added for it.", "Its runs, timed or not, include those on its pure end members."]}}